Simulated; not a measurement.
{"formula": "SbTe5", "space_group": "P2/m", "property": "Bader charges", "method": {"name": "r²SCAN+rVV10, with Bader's analysis of the density", "program": "our DFT code", "known_error": "In our tests on over 100 crystals, our DFT code's and VASP's mean charges of an element differed by 0.01 e in the median, and by about 0.3 e at most, in perchlorates, where our DFT code's match a calculation with all the electrons."}, "notes": ["Sites are numbered by element in the order of the structure's list, and are given only where an element's atoms differ by 0.05 e or more.", "A Bader charge is not an oxidation state: in a salt it's usually smaller, and in an alloy it also counts how the atoms share the space.", "Our own script averages the atoms' charges, and gives any maximum of the density on a bond between two like atoms of a non-metal or metalloid to those atoms.", "Electrons between the atoms, as in an electride, count as an atom's unless the density has a maximum there.", "The values leave out spin–orbit coupling."], "structure": {"cell": {"a": 6.067, "b": 4.423, "c": 7.123, "beta": 95.94}, "sites": [["Sb", "1a", 0, 0, 0], ["Te", "1f", 0, 0.5, 0.5], ["Te", "2m", 0.3078, 0, 0.6839], ["Te", "2n", 0.3032, 0.5, 0.1796]], "relaxed_in": "r²SCAN+rVV10", "starting_structure": "a calculated one from the Alexandria database"}, "values": {"mean_charges_e": {"Sb": 0.5, "Te": -0.1}, "charges_of_unlike_sites_e": {"Te1": 0.24, "Te2": -0.16, "Te3": -0.21}, "mean_basin_volumes_Å3": {"Sb": 26.0, "Te": 32.8}}, "ground_state": {"method": "r²SCAN+rVV10", "program": "our DFT code", "energy_above_hull_meV_per_atom": 67, "magnetic_order": "none"}, "run_times": {"this_property": ["Our DFT code, r²SCAN+rVV10 single point with Bader charges (6 atoms, 480 k-points): 11 s on 16 vCPUs (AMD EPYC)."]}}